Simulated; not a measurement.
{"property": "capture of carriers at a defect's level", "host": "SiGe, ordered as zinc blende (the real alloy is random)", "formula": "SiGe", "space_group": "F-43m", "defect": "a vacancy of Si next to an interstitial F", "symbol": "v_Si–F_i", "level": "(0/-1)", "series": ["Capture at the levels of v_Si–F_i in SiGe, ordered as zinc blende (the real alloy is random)", "Capture at the (0/-1) level of v_Si in SiGe, ordered as zinc blende (the real alloy is random), alone and with a neighbouring defect", "Capture at the (0/-1) level of F_i in SiGe, ordered as zinc blende (the real alloy is random), alone and with a neighbouring defect"], "method": "Every value is calculated by DFT, and not measured, in our plane-wave PAW DFT code. Each is under its method's name: the screened hybrid HSE06; DD-r²SCAN, which is r²SCAN with a share of 1/ε∞ = 0.081 of unscreened exact exchange; the middle-range hybrid HISS; or plain r²SCAN, whose gap is too narrow. The cell has 216 sites, on r²SCAN's lattice, with a shifted 2×2×2 k-mesh and smooth cutoffs centred on 510 eV (HSE06 and HISS) and 570 eV (DD-r²SCAN and r²SCAN). The defect's runs and the band edges take large frozen cores for Ge. Each charge's start came from a search of many sites, shapes and spins in r²SCAN and HSE06, on an earlier build. HSE06 relaxed those starts. To find two states that a downhill path joins, one charge's structure is then given the other charge and relaxed. Each method relaxed both states at those spins, and followed each along the line through the minima, with closed shells kept unpolarised. Lower electronic states were searched for at both minima's structures, and not at the other points. The points take a looser SCF tolerance than the default, which moved a test's energy by under 0.2 meV. Where the carrier leaves its orbital on the defect, the difference of the two curves is extended as a straight line. Levels have Kumagai and Oba's correction (Phys. Rev. B 89, 195205), and count from that method's own band edges. Cross-sections follow Alkauskas, Yan and Van de Walle (Phys. Rev. B 90, 075202), on each method's anharmonic curves. All take HSE06's electron–phonon coupling with the bands within 26 meV of the edge, uncorrected for the cell's charge, and a point charge's Sommerfeld factor at HSE06's harmonic mean mass. That analysis is by our own code. There is no spin–orbit coupling, dispersion term, vibrational entropy or narrowing of the gap by vibrations.", "lab_check": {"result": "This kind missed most of the marks that were set before it was compared with measurements. Only its levels passed. The figures are HSE06's, mostly for Si, Ge and GaN, and no gate oxide or silicon nitride was checked.", "levels": "Passed in HSE06 and DD-r²SCAN, and missed in the other two. 55 of 57 were found, and missed by 0.13 eV on average (10% of the gap), and by up to 0.67. DD-r²SCAN's missed by 0.13, HISS's by 0.18 and r²SCAN's by 0.28. Differences within a host missed by 0.14 eV, which is 90% of their mean size, though those over 0.2 eV had the right sign in 93% of pairs. The only three in oxides (Ga₂O₃ and ZnO) were all about 0.4 eV too shallow (34 to 71% of their depth). HSE06's gaps of GaN and AlN are 8% too narrow, and the other hybrids' 5 to 16% too wide. Oxides' gaps may be further off.", "relaxation_energies": "Missed. 20 were too large by 0.17 eV on average (53% of the measured mean), as an offset and not a factor, and the other hybrids' were larger still. In GaN about 0.07 eV of that comes from how the measured ones are defined. Changes within a host were good to 28%, and those over 0.1 eV had the right sign in 96% of pairs. Ten phonon energies were 37% too low, largely as they leave out the ions beyond the cell.", "light": "Missed. All 16 energies were too low, by 0.45 eV on average (17%; DD-r²SCAN's missed by 12% and HISS's by 11%) and by up to 1.3 in ZnO, though changes over 0.2 eV within a host all had the right sign. Ten widths in GaN were within 11% on average, but their order was unreliable.", "cross_sections": "Missed badly. 30 of 44 got a value. The 16 that release under three times their relaxation energy were off by a median factor of 10, and by up to 10⁵. The other 14 were off by a median factor of about 6,000, and by up to 10¹⁰ or more, nearly all too low, as were all 7 at attractive centres.", "barriers": "Missed. The cross-sections' own had a value for only 11, which missed by 0.02 eV on average, or as much as their size. Of the 16 classical barriers on the curves, 8 were under 0.1 eV, and the rest were 0.12 to 2.3 eV. So a high barrier or a small cross-section here doesn't show that the real capture is slow."}, "known_error": "A random sample, of 69 levels of 25 defects, was repeated in HSE06 in a cell about twice as large, at one k-point. In gaps over 2 eV the levels moved by 0.3% of the gap on average, the relaxation energies by 1.5% of their mean and the barriers by 5% of theirs. In narrower gaps those were 1.3%, 7% and 27%, the last mostly in a few cases. Cross-sections typically moved under twofold, but at worst by over 10⁵ (in Ge). By the later, fuller set of those repeats, about one in nine distances between the minima, and one in seven Huang–Rhys factors, moved by 10% or more. Searching 26 crossings in all coordinates changed their barriers by about 20% of their mean, and lowered 5 by over 0.1 eV. In a small cell, VASP's HSE06 repeated 172 sums of the two relaxation energies to 0.3% of their mean in the wider gaps, and to 0.5% in the narrower. In one more it ended in another electronic state, and was 55% higher. A barrier that rests on an extended curve is rough. Searching 61 defects again, with three times the random moves, found a lower state at 7 of their 183 stable charges (4%).", "definitions": "Q is the mass-weighted distance along the straight line from the higher charge's minimum (x = 0) to the lower's (x = 1). A charge's relaxation energy is its energy at the other's structure above its own minimum. Its phonon energy is from the cell's curvature along Q about that minimum, and its Huang–Rhys factor counts the phonons in its relaxation. A barrier on the curves is the least classical energy at which the two states meet, with the carrier at its band's edge. Tunnelling or a crossing off the line can make a real activation energy far lower, and a repulsive centre's field adds to it. Marcus's is (released − λ)²/4λ, for the mean relaxation energy λ, where the two are within twofold. A capture is inverted if it releases more than the final charge's relaxation energy. Light's energies are vertical ones, between the level and that band's edge. They're given where they lie in the gap and both charges keep the carrier on the defect, and don't show that it glows. A width is at half height, for a Gaussian. It takes one vibration along the line for all those in the cell, and so is narrower than they would give wherever soft and stiff ones both take part. A cross-section is for direct capture by many phonons alone, into one final structure, and is the coefficient over √(3kT/m), with the density-of-states mass. It leaves out capture through excited or hydrogen-like states, other vibrations, Auger capture and light, so a real one can be far larger. The carrier is taken to be in its band, though many oxides trap holes by themselves. A host's atom between the sites, with an empty site beside it, has sometimes just swung aside by about 1 Å, with its bonds whole. A small v is a vacancy.", "notes_with_values_in_HSE06_unless_they_name_another_method": ["Some of these results are doubtful; see the notes after them."], "band_gap_eV": {"HSE06": 1.09, "DD-r²SCAN": 1.1, "HISS": 1.35, "r²SCAN": 0.77}, "level_above_valence_band_eV": {"HSE06": 0.62, "DD-r²SCAN": 0.56, "HISS": 0.88, "r²SCAN": 0.41}, "distance_between_the_minima_u½Å": {"HSE06": 3.0, "DD-r²SCAN": 2.39, "HISS": 4.0, "r²SCAN": 2.1}, "longest_move_of_an_atom_Å": {"HSE06": 0.15, "DD-r²SCAN": 0.13, "HISS": 0.4, "r²SCAN": 0.11}, "states": [{"charge": 0, "net_spin_μB": 1, "structure_in_HSE06": "One F lies between the sites, with 1 Ge at 1.80 Å. A 4-fold site of Si is empty, 1.01 Å from the F.", "relaxation_is_a_rough_one_from_an_extended_curve_in": "r²SCAN", "relaxation_energy_eV": {"HSE06": 0.14, "DD-r²SCAN": 0.1, "HISS": 0.23, "r²SCAN": 0.08}, "phonon_energy_meV": {"HSE06": 11, "DD-r²SCAN": 13, "HISS": 12, "r²SCAN": 13}, "Huang_Rhys_factor": {"HSE06": 12.0, "DD-r²SCAN": 7.4, "HISS": 19.0, "r²SCAN": 6.3}}, {"charge": -1, "net_spin_μB": 2, "structure_in_HSE06": "One F lies between the sites, with 1 Ge at 1.79 Å. A 4-fold site of Si is empty, 1.06 Å from the F.", "relaxation_energy_eV": {"HSE06": 0.15, "DD-r²SCAN": 0.12, "HISS": 0.18, "r²SCAN": 0.1}, "phonon_energy_meV": {"HSE06": 12, "DD-r²SCAN": 13, "HISS": 12, "r²SCAN": 14}, "Huang_Rhys_factor": {"HSE06": 12.0, "DD-r²SCAN": 9.1, "HISS": 15.0, "r²SCAN": 7.2}}], "electron_capture": {"reaction": "v_Si–F_i(0) + e⁻ → v_Si–F_i(-1)", "centre": "neutral", "energy_released_eV": {"HSE06": 0.47, "DD-r²SCAN": 0.54, "HISS": 0.47, "r²SCAN": 0.36}, "barrier_rests_on_an_extended_curve_in": "HSE06, DD-r²SCAN and r²SCAN", "barrier_on_the_curves_eV": {"HSE06": 0.2, "DD-r²SCAN": 0.38, "HISS": "not found, as the level stops moving", "r²SCAN": 0.17}, "Marcus's_barrier_eV": {"HSE06": 0.19, "DD-r²SCAN": 0.42, "HISS": 0.09, "r²SCAN": 0.2}, "emitted_light_eV": {"HSE06": 0.32, "DD-r²SCAN": 0.42, "HISS": 0.29, "r²SCAN": 0.26}, "its_width_at_0_K_eV": {"HSE06": 0.1, "DD-r²SCAN": 0.1, "HISS": 0.07, "r²SCAN": 0.09}, "absorbed_light_that_frees_the_carrier_eV": {"HSE06": 0.61, "DD-r²SCAN": 0.64, "HISS": 0.7}, "doubts_on_the_cross_section": "In HSE06 the capture releases over three times its relaxation energy, where one vibration gives far too little, and other routes usually take over.", "direct_multiphonon_cross_section_at_300_K_cm²": {"HSE06": 1.1e-17, "DD-r²SCAN": 6.4e-20, "r²SCAN": 2.6e-17}, "its_range_among_the_hybrids_in_decades": 2.2, "in_HSE06": {"coupling_eV_per_u½Å": 0.011, "coupling_taken_at": "v_Si–F_i(0)", "Sommerfeld_factor_at_300_K": 1.0, "coefficient_at_300_K_cm³_per_s": 2.2e-10, "cross_section_cm²": {"150 K": 1.3e-19, "450 K": 6.9e-17}, "its_activation_energy_near_300_K_eV": 0.14}}, "hole_capture": {"reaction": "v_Si–F_i(-1) + h⁺ → v_Si–F_i(0)", "centre": "attractive", "energy_released_eV": {"HSE06": 0.62, "DD-r²SCAN": 0.56, "HISS": 0.88, "r²SCAN": 0.41}, "barrier_rests_on_an_extended_curve_in": "HSE06, DD-r²SCAN, HISS and r²SCAN", "barrier_on_the_curves_eV": {"HSE06": 0.51, "DD-r²SCAN": 0.44, "HISS": 0.96, "r²SCAN": 0.38}, "Marcus's_barrier_eV": {"HSE06": 0.4, "DD-r²SCAN": 0.45, "HISS": 0.57, "r²SCAN": 0.29}, "emitted_light_eV": {"HSE06": 0.48, "DD-r²SCAN": 0.46, "HISS": 0.65}, "its_width_at_0_K_eV": {"HSE06": 0.09, "HISS": 0.1}, "absorbed_light_that_frees_the_carrier_eV": {"HSE06": 0.77, "DD-r²SCAN": 0.68, "HISS": 1.06, "r²SCAN": 0.51}, "doubts_on_the_cross_section": "In HSE06 the capture releases over three times its relaxation energy, where one vibration gives far too little, and other routes usually take over. An attractive centre often captures much faster through its hydrogen-like states.", "direct_multiphonon_cross_section_at_300_K_cm²": {"HSE06": 1.7e-20, "DD-r²SCAN": 1.3e-19, "r²SCAN": 1.4e-18}, "its_range_among_the_hybrids_in_decades": 0.9, "in_HSE06": {"coupling_eV_per_u½Å": 0.01, "coupling_taken_at": "v_Si–F_i(0)", "Sommerfeld_factor_at_300_K": 5.4, "coefficient_at_300_K_cm³_per_s": 3e-13, "cross_section_cm²": {"150 K": 1.9e-24, "450 K": 1.3e-18}, "its_activation_energy_near_300_K_eV": 0.31}}, "agreement_between_methods": {"the_level_lies": {"in the gap's upper half": "HSE06, DD-r²SCAN, HISS and r²SCAN"}, "the_lower_barrier_on_the_curves_is": {"the electron's": "HSE06, DD-r²SCAN and r²SCAN"}, "the_electron's_capture_is": {"inverted": "HSE06, DD-r²SCAN, HISS and r²SCAN"}, "the_hole's_capture_is": {"inverted": "HSE06, DD-r²SCAN, HISS and r²SCAN"}, "range_of_λ_among_the_hybrids_as_percent_of_its_mean": 61}, "atoms_in_HSE06": {"orbital_that_takes_the_carrier": "By Löwdin's projections at x = 0.5 and one k-point, which can make like atoms differ, it has 27% on Ge3 (mostly p) and 20% on Ge2 (mostly p), and 11% on the half of the atoms that is furthest from the defect.", "bonds_and_near_distances_that_change_most_Å_from_0_to_-1": ["Ge2–Ge3 3.219 → 3.419", "Ge2–Ge4 3.828 → 3.665", "Ge4–Ge3 3.830 → 3.676", "Si2–Ge3 2.503 → 2.441", "Si1–Ge2 2.504 → 2.442", "Ge5–Si1 2.465 → 2.423", "Ge6–Si2 2.465 → 2.423", "Ge5–Si3 2.440 → 2.414", "Ge6–Si4 2.440 → 2.414"], "shortest_distances_between_a_vacancy's_neighbours_Å": ["Ge–Ge 3.22 → 3.42 (3.92 in the perfect crystal)", "Ge–Ge 3.83 → 3.67 (3.92 in the perfect crystal)", "Ge–Ge 3.83 → 3.68 (3.92 in the perfect crystal)", "Ge–Ge 4.15 → 4.13 (3.92 in the perfect crystal)", "Ge–Ge 4.15 → 4.14 (3.92 in the perfect crystal)", "Ge–Ge 4.29 → 4.24 (3.92 in the perfect crystal)"], "columns": "atom | place at x = 0, in Å from the defect's middle | move to x = 1, in Å | moments at x = 0 and 1, in μB", "nearest_atoms": ["F1 | 0.38 0.24 -0.24 | 0.08 -0.01 -0.01 | 0.03 0.05", "Ge1 | 1.25 1.35 -1.34 | 0.01 0.01 -0.01 | 0.01 0.00", "Ge2 | -1.82 0.87 1.40 | 0.12 0.05 0.09 | 0.03 0.26", "Ge3 | -1.82 -1.40 -0.87 | 0.11 -0.09 -0.06 | 0.03 0.27", "Ge4 | 1.02 -1.69 1.69 | -0.09 0.06 -0.05 | 0.45 0.40", "Si1 | -0.41 2.36 2.84 | -0.02 0.08 0.08 | 0.00 0.06", "Si2 | -0.41 -2.84 -2.36 | -0.02 -0.08 -0.08 | 0.00 0.06", "Ge5 | -1.75 3.83 4.30 | 0.00 0.05 0.05 | 0.00 0.03", "Ge6 | -1.75 -4.30 -3.83 | 0.00 -0.05 -0.05 | 0.00 0.03", "Si3 | -0.38 5.26 5.73 | 0.00 0.03 0.03 | 0.00 0.02", "Si4 | -0.38 -5.73 -5.26 | 0.00 -0.03 -0.03 | 0.00 0.02"]}, "curves_in_HSE06": {"columns": "x | Q in u½Å | the cell's energy in eV above its own minimum, of v_Si–F_i(0) | of v_Si–F_i(-1). Brackets mark a point that the curve leaves out, as one charge's electrons are changing their state there or before it, and a dash one that wasn't obtained.", "points": ["-4.03 | -12.08 | 2.649 | –", "-3.04 | -9.12 | 1.424 | (2.149)", "-2.03 | -6.09 | 0.611 | (1.259)", "-1.00 | -2.99 | 0.143 | 0.566", "0.00 | 0.00 | 0.000 | 0.147", "0.25 | 0.75 | 0.009 | 0.083", "0.50 | 1.50 | 0.035 | 0.037", "0.75 | 2.25 | 0.078 | 0.009", "1.00 | 3.00 | 0.138 | 0.000", "1.97 | 5.90 | (0.273) | 0.145", "2.96 | 8.86 | – | 0.608", "3.95 | 11.83 | – | 1.402", "4.99 | 14.96 | – | 2.593"]}, "host_crystal": {"primitive_cell_Å": ["2.7734 -2.7734 0.0000", "-2.7734 0.0000 -2.7734", "2.7734 2.7734 0.0000"], "supercell_matrix": [[3, 6, 3], [3, 0, 3], [3, 0, -3]], "nearest_image_Å": 16.6, "means_over_directions_in_HSE06": {"optical_permittivity": 12.37, "static_permittivity": 12.4}, "masses_of_one_band_and_valley_in_HSE06": {"electron": {"density_of_states": 0.33, "harmonic_mean": 0.26}, "hole": {"density_of_states": 0.46, "harmonic_mean": 0.16}}}, "notes_on_the_results": {"notes_with_values_in_HSE06_unless_they_name_another_method": ["The search for starts, in HSE06 or r²SCAN, met a state well under its own lowest v_Si–F_i(0), at this charge or another, in which the host had rearranged further or another defect had formed. That state wasn't taken as a start.", "The search for starts, in HSE06 or r²SCAN, met a state well under its own lowest v_Si–F_i(-1), at this charge or another, in which the host had rearranged further or another defect had formed. That state wasn't taken as a start.", "v_Si–F_i(-1) has parallel spins that are shared among several atoms, which a hybrid's single determinant may favour too much.", "In the search for starts v_Si–F_i(-1) had another spin within 0.1 eV, so its spin is undecided.", "In DD-r²SCAN the carrier changes its orbital on the defect between the minima. The curves keep to one orbital, so barriers beyond that change are less sure.", "In HISS an atom ended over 0.25 Å from its start, so the values are for another structure than HSE06's.", "In HISS the level stops moving along the line before it reaches the conduction band. An excited state, which an extended curve may follow, or other motions could still take it there, so this doesn't show that electrons are captured slowly."]}, "run_times": ["HSE06 relaxation and search for lower electronic states in our DFT code, 3 runs (216 atoms): 63 to 74 s each on one H200.", "HSE06 in our DFT code: both charges' relaxations, the points of both curves, and the searches for lower electronic states (216 atoms): 652 s on one H200.", "HSE06 relaxation of the perfect supercell, and band edges in the primitive cell, in our DFT code (216 atoms): 23 s on one H200.", "HSE06 electron–phonon couplings with the band edges in our DFT code (216 atoms): 666 s on one H200.", "DD-r²SCAN in our DFT code: both charges' relaxations, the points of both curves, and the searches for lower electronic states (216 atoms): 1,192 s on one H200.", "DD-r²SCAN relaxation of the perfect supercell, and band edges in the primitive cell, in our DFT code (216 atoms): 24 s on one H200.", "HISS in our DFT code: both charges' relaxations, the points of both curves, and the searches for lower electronic states (216 atoms): 852 s on one H200.", "HISS relaxation of the perfect supercell, and band edges in the primitive cell, in our DFT code (216 atoms): 33 s on one H100.", "r²SCAN in our DFT code: both charges' relaxations, the points of both curves, and the searches for lower electronic states (216 atoms): 3,629 s on 32 vCPUs (AMD EPYC).", "r²SCAN relaxation of the perfect supercell, and band edges in the primitive cell, in our DFT code (216 atoms): 63 s on 32 vCPUs (AMD EPYC)."]}